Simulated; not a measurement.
{"material": "amorphous SiO₂/largely crystalline HfO₂ with an oxide layer of 75% Zr and 25% Dy", "family": "dipole layers between amorphous silica and largely crystalline hafnia", "design": {"dopant": "Dy", "codopant": "Zr", "share": 75}, "added_cations_1e14_per_cm2": {"Dy": 1.81, "Zr": 5.44}, "method": "Learned potentials made this structure. NEP89 quenched the two films, and PET-MAD relaxed them, and then, with every mass set to 25 u, melted the middle of the stack at 5000 K, held it at 3200 K for 4.5 ps, cooled it to 1400 K in 9 ps and then to 100 K, and relaxed it. r²SCAN in our DFT code at 500 eV (PAW, Γ point, dipole correction) then relaxed it for up to 12 steps, towards 0.12 eV/Å. Atoms tagged 0 stayed where the potentials put them, and those tagged 2 moved as one body. The undoped stacks' and crystalline oxides' values were calculated beforehand in our DFT code, with the same PAW files. A threshold shift is the vacuum step of a blank, which is the same stack with a layer of HfO₂, less this stack's. The learned potential is poor for open 4f shells, so it melted Y in place of Dy, and only the DFT relaxation tells the two apart. There Dy is trivalent, with its 4f electrons held in the core, so their levels are left out of the gap.", "check_against_measurements": "This method missed its check: for six elements, differences between mean shifts were 0.32 V off, where 0.25 was allowed and predicting no change gives 0.44. That supports a large change's direction, and not its size. The other quantities are unchecked. Measured with Dy alone, in other stacks: about −0.25 V from a 1 nm cap, of which an unknown share reached the interface (Van Elshocht et al., Journal of Vacuum Science and Technology B 27, 209, 2009). No measured shift was compared for Zr.", "limits": "There is no silicon channel, gate metal or fixed charge, and the layer was put at the interface by hand. The potentials have no explicit long-range electrostatics. PET-MAD's energies favour large dipoles more than r²SCAN's do, so it probably exaggerates differences between layers. The slab's free faces can set its gap. The melt's height is fixed by an assumed volume for each oxide, which the added thickness mostly repeats.", "note": "This is one small glass. Its step scatters from glass to glass by 0.6 to 1.2 V, depending on the layer, so only the mean of many is a prediction. A state's shares are as our DFT code divides it among the atoms, and another division would give other shares.", "caution": "Some of these results are doubtful; see the notes after them.", "zero_of_the_shifts": "The blank only adds HfO₂ to HfO₂, which should shift nothing, yet its vacuum step lies 0.26 ± 0.05 V from that of the stack with no layer, for an unknown cause. So the zero of these shifts is unsure by about that much, and those from the blank were mostly more negative than the measured ones. This layer's mean shift is negative from the blank and positive from the stack with no layer, so the calculation doesn't show which way it moves a threshold.", "threshold_shift_of_all_cells_V": {"mean": -0.199, "standard_error": 0.063, "cells": 128, "mean_from_the_stack_with_no_layer": 0.065}, "r2SCAN": {"vacuum_step_hafnia_less_silica_eV": -1.151, "slab_gap_eV": 4.125, "highest_filled_state_shares": {"O": 0.96, "Si": 0.0, "Hf": 0.04, "Dy": 0.0, "Zr": 0.0}, "lowest_empty_state_shares": {"O": 0.43, "Si": 0.0, "Hf": 0.5, "Dy": 0.0, "Zr": 0.06}, "threshold_shift_V": -0.218, "largest_force_left_eV_per_angstrom": 0.119, "dopants": {"Dy": {"effective_coordination_number": 5.47, "oxygen_bond_angstrom": 2.305, "share_of_its_oxygens_on_Si": 0.42, "share_of_its_oxygens_on_Hf": 0.58}, "Zr": {"effective_coordination_number": 4.93, "oxygen_bond_angstrom": 2.059, "share_of_its_oxygens_on_Si": 0.32, "share_of_its_oxygens_on_Hf": 0.68}}, "Si_O_Si_bridges": 43, "oxygens_on_one_Si": 10, "O_O_bonds": 0}, "structure_from_the_learned_potentials": {"cell_angstrom": [10.5, 10.5, 29.0], "elements": "O O Si O O O O Si Si O O Si O O O Si O O Si Si Si O O Si O O O Si O O Si Si O O O O O Si Si O O O Si Si O O Si O O Si O O O O O O O O O Si O Si Si O O O O Si Si O O Si Hf O O O Hf Hf O O O Hf O Hf O Hf Hf O O Hf Hf O O O O Hf O O O O Hf Hf O Hf Hf O O O O O O O O O Hf Hf Hf Hf O O O O O Hf O O Hf O O O O Hf O O O Hf Hf O O O Hf O O O Dy O O O O Zr O Zr O Dy O O O O Zr O O O O Zr O Zr Zr", "tags": "10001011101011000110110111110011001110110101000100010101111001010000100011221212111121222222212221121212211211221112122212211111111212221122122111111111111111111111111", "positions_angstrom": [[5.737, 3.434, 11.877], [0.514, 7.755, 8.015], [7.578, 5.099, 6.053], [5.448, 2.96, 7.407], [8.228, 6.793, 11.619], [6.96, 9.418, 5.836], [0.632, 6.206, 11.871], [7.155, 2.503, 11.719], [2.928, 0.34, 9.603], [1.35, 4.02, 5.469], [0.743, 1.946, 16.501], [0.034, 3.964, 6.453], [1.633, 0.905, 10.412], [5.784, 7.64, 16.266], [3.249, 5.728, 5.699], [6.077, 6.374, 8.307], [7.47, 6.648, 5.479], [9.78, 6.263, 9.657], [0.794, 1.224, 11.778], [3.808, 7.034, 6.463], [4.223, 3.845, 11.22], [7.46, 1.989, 10.21], [5.039, 7.69, 5.634], [7.094, 1.099, 14.346], [3.34, 5.189, 11.643], [10.08, 8.547, 11.158], [8.041, 5.525, 14.53], [6.581, 6.797, 11.329], [6.71, 7.757, 7.74], [0.316, 5.029, 7.645], [7.888, 0.629, 9.334], [4.226, 8.742, 11.525], [4.504, 6.445, 7.837], [2.979, 3.756, 7.54], [8.533, 0.879, 15.11], [3.942, 10.054, 10.615], [7.081, 1.214, 12.723], [4.164, 3.02, 8.364], [9.766, 6.977, 11.098], [8.582, 9.306, 13.195], [4.05, 3.232, 5.216], [1.892, 6.054, 9.568], [5.555, 2.891, 5.801], [9.027, 9.706, 11.704], [9.461, 0.794, 8.647], [3.743, 1.508, 8.773], [9.966, 0.881, 7.118], [7.959, 9.931, 10.443], [0.534, 10.145, 6.805], [2.902, 4.169, 5.949], [2.411, 9.718, 8.544], [6.313, 6.117, 9.878], [6.595, 4.036, 5.289], [9.819, 0.617, 11.676], [0.008, 2.388, 6.841], [7.5, 9.744, 17.2], [5.714, 8.172, 11.187], [5.967, 5.975, 12.56], [2.957, 7.711, 11.347], [0.559, 6.25, 8.656], [9.084, 4.483, 5.887], [4.539, 10.234, 14.165], [1.488, 8.949, 7.459], [4.506, 3.914, 9.649], [8.576, 0.774, 6.307], [6.12, 1.372, 5.626], [6.996, 5.216, 7.588], [7.029, 0.372, 6.562], [2.234, 6.279, 11.144], [2.605, 8.134, 6.573], [6.599, 0.377, 8.186], [6.583, 7.89, 6.116], [5.255, 2.725, 16.713], [2.619, 9.265, 20.248], [6.501, 5.597, 23.776], [1.582, 0.349, 21.97], [1.794, 3.751, 16.445], [2.693, 9.096, 22.252], [3.715, 4.032, 17.244], [9.359, 3.847, 21.771], [5.405, 3.241, 18.83], [9.186, 2.078, 16.692], [0.444, 2.053, 20.387], [3.58, 3.985, 19.387], [4.059, 2.099, 23.74], [8.908, 5.483, 16.376], [0.106, 0.346, 23.357], [4.112, 0.35, 21.776], [9.307, 2.098, 23.731], [2.696, 2.099, 22.26], [7.943, 5.596, 22.248], [9.306, 5.602, 23.727], [6.502, 9.092, 23.776], [2.951, 6.513, 16.088], [1.25, 2.097, 23.784], [5.357, 0.343, 23.361], [4.109, 3.846, 21.776], [0.797, 9.408, 16.057], [1.928, 0.378, 18.496], [6.828, 3.844, 21.969], [3.089, 7.411, 19.413], [5.356, 7.344, 23.354], [1.588, 3.985, 14.421], [5.357, 3.845, 23.362], [7.945, 2.096, 22.254], [7.794, 5.536, 20.05], [9.266, 3.705, 18.205], [1.579, 3.847, 21.97], [6.453, 2.478, 14.939], [8.535, 9.138, 19.995], [9.356, 7.346, 21.765], [6.829, 0.345, 21.966], [2.64, 5.556, 20.226], [0.0, 5.894, 19.91], [7.667, 0.272, 18.999], [0.104, 3.847, 23.359], [4.792, 5.996, 16.666], [2.693, 5.598, 22.254], [1.248, 5.599, 23.778], [9.36, 0.35, 21.769], [1.692, 3.682, 18.588], [4.107, 7.344, 21.77], [6.502, 2.093, 23.78], [3.865, 0.262, 19.492], [7.822, 2.078, 20.098], [1.408, 7.6, 18.408], [0.385, 0.3, 19.841], [9.387, 3.6, 15.451], [3.761, 9.816, 15.538], [8.833, 7.04, 17.673], [4.302, 9.076, 13.099], [0.104, 7.346, 23.351], [4.409, 0.985, 17.467], [1.576, 7.347, 21.959], [4.059, 9.094, 23.726], [7.943, 9.095, 22.246], [7.299, 3.783, 19.006], [3.974, 8.82, 18.183], [6.827, 7.346, 21.959], [1.251, 9.093, 23.776], [9.011, 7.092, 19.6], [9.308, 9.097, 23.722], [4.057, 5.599, 23.732], [6.96, 4.766, 17.189], [10.119, 4.272, 13.404], [4.487, 6.073, 18.652], [0.491, 5.311, 16.738], [9.935, 7.101, 15.311], [5.792, 10.23, 19.245], [2.597, 2.336, 13.552], [5.108, 4.562, 15.217], [6.54, 4.55, 13.816], [8.127, 3.564, 12.492], [8.993, 9.065, 15.331], [7.239, 2.001, 17.527], [1.584, 0.674, 13.115], [3.309, 2.67, 11.725], [0.648, 2.799, 12.196], [2.186, 0.386, 16.524], [4.302, 1.183, 13.609], [9.635, 0.684, 18.332], [6.13, 10.301, 14.79], [3.085, 2.166, 15.641], [0.109, 3.967, 19.767], [3.245, 2.086, 20.13], [1.172, 7.288, 16.478], [5.483, 9.445, 17.001]]}, "structure_after_r2SCAN": {"cell_angstrom": [10.5, 10.5, 29.0], "elements": "O O Si O O O O Si Si O O Si O O O Si O O Si Si Si O O Si O O O Si O O Si Si O O O O O Si Si O O O Si Si O O Si O O Si O O O O O O O O O Si O Si Si O O O O Si Si O O Si Hf O O O Hf Hf O O O Hf O Hf O Hf Hf O O Hf Hf O O O O Hf O O O O Hf Hf O Hf Hf O O O O O O O O O Hf Hf Hf Hf O O O O O Hf O O Hf O O O O Hf O O O Hf Hf O O O Hf O O O Dy O O O O Zr O Zr O Dy O O O O Zr O O O O Zr O Zr Zr", "tags": "10001011101011000110110111110011001110110101000100010101111001010000100011221212111121222222212221121212211211221112122212211111111212221122122111111111111111111111111", "positions_angstrom": [[5.78, 3.574, 11.789], [0.514, 7.755, 8.015], [7.578, 5.099, 6.053], [5.448, 2.96, 7.407], [8.231, 6.933, 11.547], [6.96, 9.418, 5.836], [0.663, 6.32, 11.829], [7.181, 2.618, 11.588], [2.904, 0.364, 9.586], [1.35, 4.02, 5.469], [0.795, 2.137, 16.196], [0.034, 3.964, 6.453], [1.59, 0.931, 10.348], [5.885, 7.942, 16.102], [3.249, 5.728, 5.699], [6.077, 6.374, 8.307], [7.47, 6.648, 5.479], [9.792, 6.306, 9.665], [0.757, 1.297, 11.7], [3.808, 7.034, 6.463], [4.275, 3.962, 11.127], [7.468, 2.074, 10.09], [5.039, 7.69, 5.634], [7.122, 1.263, 14.191], [3.392, 5.284, 11.588], [10.089, 8.662, 11.144], [8.266, 5.657, 14.209], [6.597, 6.909, 11.262], [6.71, 7.757, 7.74], [0.316, 5.029, 7.645], [7.884, 0.662, 9.307], [4.249, 8.804, 11.459], [4.504, 6.445, 7.837], [2.979, 3.756, 7.54], [8.564, 1.123, 14.945], [3.928, 10.131, 10.606], [7.091, 1.324, 12.57], [4.164, 3.02, 8.364], [9.78, 7.096, 11.067], [8.526, 9.436, 13.175], [4.05, 3.232, 5.216], [1.908, 6.075, 9.543], [5.555, 2.891, 5.801], [8.996, 9.796, 11.696], [9.461, 0.794, 8.647], [3.743, 1.508, 8.773], [9.966, 0.881, 7.118], [7.934, 9.986, 10.43], [0.534, 10.145, 6.805], [2.902, 4.169, 5.949], [2.411, 9.718, 8.544], [6.333, 6.12, 9.87], [6.595, 4.036, 5.289], [9.777, 0.714, 11.639], [0.008, 2.388, 6.841], [7.516, 10.091, 17.035], [5.716, 8.257, 11.028], [5.97, 6.14, 12.514], [2.966, 7.791, 11.293], [0.559, 6.25, 8.656], [9.084, 4.483, 5.887], [4.563, 10.357, 14.013], [1.488, 8.949, 7.459], [4.561, 4.002, 9.563], [8.576, 0.774, 6.307], [6.12, 1.372, 5.626], [6.996, 5.216, 7.588], [7.029, 0.372, 6.562], [2.261, 6.356, 11.104], [2.605, 8.134, 6.573], [6.599, 0.377, 8.186], [6.583, 7.89, 6.116], [5.159, 2.964, 16.412], [2.517, 9.618, 19.955], [6.471, 5.959, 23.474], [1.552, 0.711, 21.668], [1.758, 3.974, 16.161], [2.663, 9.458, 21.95], [3.657, 4.369, 16.898], [9.329, 4.209, 21.469], [5.447, 3.686, 18.397], [9.237, 2.35, 16.511], [0.454, 2.435, 20.116], [3.597, 4.338, 19.041], [4.029, 2.461, 23.438], [9.088, 5.841, 16.082], [0.077, 0.708, 23.055], [4.082, 0.712, 21.474], [9.278, 2.461, 23.429], [2.666, 2.461, 21.958], [7.913, 5.958, 21.946], [9.276, 5.964, 23.425], [6.473, 9.454, 23.474], [3.112, 6.928, 15.606], [1.22, 2.459, 23.482], [5.328, 0.705, 23.059], [4.08, 4.208, 21.474], [0.782, 9.697, 15.842], [1.956, 0.722, 18.217], [6.798, 4.206, 21.667], [3.084, 7.734, 19.162], [5.326, 7.706, 23.052], [1.664, 4.196, 14.139], [5.327, 4.207, 23.06], [7.915, 2.458, 21.951], [7.724, 5.925, 19.738], [9.401, 3.953, 18.041], [1.549, 4.209, 21.668], [6.444, 2.659, 14.703], [8.414, 9.464, 19.757], [9.327, 7.708, 21.462], [6.799, 0.707, 21.664], [2.533, 5.844, 19.912], [-0.086, 6.337, 19.515], [7.668, 0.665, 18.815], [0.074, 4.209, 23.057], [4.802, 6.332, 16.385], [2.663, 5.96, 21.952], [1.219, 5.961, 23.476], [9.331, 0.712, 21.467], [1.722, 3.943, 18.29], [4.077, 7.706, 21.468], [6.472, 2.455, 23.478], [3.87, 0.589, 19.245], [7.782, 2.458, 19.836], [1.561, 7.912, 17.998], [0.456, 0.678, 19.602], [9.602, 3.878, 15.302], [3.762, 9.995, 15.382], [8.973, 7.569, 17.271], [4.394, 9.109, 13.033], [0.074, 7.708, 23.049], [4.414, 1.243, 17.227], [1.546, 7.709, 21.657], [4.029, 9.457, 23.424], [7.913, 9.458, 21.944], [7.382, 4.161, 18.66], [4.093, 9.111, 18.071], [6.797, 7.708, 21.657], [1.221, 9.456, 23.474], [8.892, 7.481, 19.242], [9.278, 9.459, 23.419], [4.028, 5.961, 23.429], [7.3, 5.264, 16.955], [10.175, 4.455, 13.188], [4.44, 6.365, 18.371], [0.656, 5.661, 16.477], [10.065, 7.378, 14.962], [5.804, 10.633, 19.029], [2.608, 2.474, 13.34], [5.31, 4.815, 15.116], [6.678, 4.703, 13.664], [8.183, 3.662, 12.333], [9.02, 9.279, 15.35], [7.295, 2.358, 17.264], [1.567, 0.795, 13.044], [3.338, 2.766, 11.526], [0.667, 2.887, 12.036], [2.19, 0.622, 16.269], [4.277, 1.262, 13.381], [9.657, 0.971, 18.112], [6.132, 10.505, 14.66], [3.179, 2.435, 15.395], [0.259, 4.411, 19.55], [3.296, 2.444, 19.823], [1.314, 7.603, 16.077], [5.541, 9.742, 16.832]]}, "notes_on_the_results": {"known_limit": "Where our DFT code holds a lanthanide's 4f shell in the core, it uses pslibrary's PAW files with an added f projector. That projector was set by agreement with VASP, so a repeat in VASP isn't wholly independent. "}, "run_times": ["melt and quench of 2 cells with the learned potential PET-MAD, 64 runs (167 atoms): 2,020 to 5,222 s each on 4 vCPUs (AMD EPYC, Intel Xeon).", "r²SCAN relaxation in our DFT code, 128 runs (167 atoms): 122 to 805 s each on 16 vCPUs (AMD EPYC, Intel Xeon).", "HSE06 single point in our DFT code, 4 runs (167 atoms): 458 to 646 s each on 16 vCPUs (AMD EPYC)."]}